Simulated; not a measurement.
{"formula": "Nd5Ir3", "space_group": "P4/ncc", "property": "electric field gradients and quadrupole couplings", "method": {"name": "r²SCAN", "program": "our DFT code", "known_error": "These runs use's own PAW data, which differ from the ground state's."}, "notes": ["The gradients are for atoms at rest. Vzz is the tensor's principal value of largest size. A coupling is the size of eQVzz/h, for the isotope's tabulated quadrupole moment Q (Stone, IAEA, INDC(NDS)-0833, 2021). A site's number counts its element's sites in the structure's order.", "Spin–orbit coupling is left out, which can move the gradients at and beside Ir. In our tests it moved some heavy elements' by next to nothing, and Bi's in Bi₂Se₃ by over half.", "In our tests on five metals of lanthanides with 4f in the core, each relaxed in both codes, our DFT code's and VASP's gradients at atoms other than the lanthanide and Pt differed by up to a quarter, and small ones and their asymmetries by more.", "Any hyperfine field from the 4f moments of Nd is left out.", "The remaining notes are on the crystal's structure and ground state.", "Nd is calculated as trivalent, with its 4f electrons held in the core, so their moment and levels are left out. Its PAW file is pslibrary's, regenerated with an added f projector that was set by agreement with VASP.", "The ground state's values with spin–orbit coupling are our DFT code's without it, plus the changes that VASP finds in r²SCAN, since our DFT code can't add it with our PAW files that hold 4f electrons in the core."], "caution": "Some of these results are doubtful; see the notes after them.", "structure": {"origin_choice": 2, "cell": {"a": 11.225, "c": 6.566}, "sites": [["Nd", "4b", 0.75, 0.25, 0], ["Nd", "16g", 0.0427, 0.1592, 0.1119], ["Ir", "4c", 0.25, 0.25, 0.3731], ["Ir", "8f", 0.0965, 0.9035, 0.25]], "relaxed_in": "r²SCAN", "starting_structure": "a calculated one from the Materials Project"}, "values": {"sites": {"Nd1": {"Vzz_1e21_V_per_m2": null}, "Nd2": {"Vzz_1e21_V_per_m2": null}, "Ir1": {"Vzz_1e21_V_per_m2": -15.0, "asymmetry": 0.0, "Vzz_axis": "along c (towards a neighbouring Ir)", "isotope": "191Ir", "quadrupole_coupling_size_MHz": 296, "highest_NQR_line_MHz": 148}, "Ir2": {"Vzz_1e21_V_per_m2": -17.4, "asymmetry": 0.63, "Vzz_axis": "at 87° to its shortest bond (to Nd)", "isotope": "191Ir", "quadrupole_coupling_size_MHz": 344, "highest_NQR_line_MHz": 183}}}, "ground_state": {"method": "r²SCAN", "program": "our DFT code", "energy_above_hull_meV_per_atom": 0, "magnetic_order_without_4f_moments": "none"}, "notes_on_the_results": {"notes": ["In 10²¹ V/m², Vzz comes out as +6.9 (asymmetry 0.00) at Nd1 and +4.96 (asymmetry 0.93) at Nd2. That isn't given as a value, since the 4f electrons are frozen as a round shell, which leaves out their own gradient.", "By Löwdin's projections in our DFT code, Ir1's d orbitals hold 8.15 electrons, and dxy + dx²−y² − (dxz + dyz)/2 − dz² is +0.11, with z along the axis of Vzz; Ir2's d orbitals hold 8.19 electrons, and dxy + dx²−y² − (dxz + dyz)/2 − dz² is −0.04, with z along the axis of Vzz. These counts move charge from anions to cations, so they compare only between sites with like neighbours, and to about 0.03 electron. A positive imbalance makes Vzz more positive, but uneven p orbitals, which aren't counted, often outweigh it.", "The gradient at Ir1 and Ir2 is less sure than the known error says.", "Where the asymmetry is near 1, Vzz's sign and axis say little."]}, "run_times": {"this_property": ["Our DFT code, r²SCAN single point with electric field gradients (32 atoms, 128 k-points): 2.1 min on 4 vCPUs (Intel Xeon).", "Our DFT code, r²SCAN single point with electric field gradients on a coarser k-mesh as a check (32 atoms, 72 k-points): 2.3 min on 4 vCPUs (Intel Xeon).", "Our DFT code, r²SCAN single point (32 atoms, 128 k-points): 42 s on 16 vCPUs (AMD EPYC).", "Together these used 29 vCPU-minutes."]}}